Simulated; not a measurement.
{"formula": "TlBaSeBr", "space_group": "R-3m", "property": "refractive index and optical absorption", "method": {"name": "r²SCAN+rVV10 by independent particles, moved to HSE06's gap, without excitons, local fields, phonons or spin–orbit coupling", "program": "dft", "known_error": "In our tests on 54 crystals with direct gaps over 1.2 eV, it missed the refractive index measured below the gap by 3% on average, while Abbe numbers were about a quarter too high, and absorption near the edge was often only half the measured."}, "notes": ["Local fields would lower the index and the absorption most for light polarised perpendicular to its layers. In our tests on four layered semiconductors, that index less the one within the layers was 0.2 to 0.6 too high, so a large birefringence may be half the real one, and a small one many times too small or of the wrong sign. If p, d or f levels of Tl form a band edge, spin–orbit coupling mixes them, which can brighten a weak or forbidden transition, though not one that parity forbids.", "The onsets share the error of HSE06's gap. In our tests on ten halides of Tl or Pb, HSE06 without spin–orbit coupling missed the measured gap by 0.3 eV on average, either way.", "In our tests on five halides of Tl or Pb, HSE06's gap with the coupling was 0.4 to 1.0 eV narrower than the measured one.", "The remaining notes are on the crystal's structure and ground state.", "Without spin–orbit coupling, the gap in r²SCAN+rVV10 of a halide of Tl or Pb is typically about 10% too narrow.", "With spin–orbit coupling a gap in r²SCAN+rVV10 is usually too narrow, so it needn't be nearer the real one than the gap without."], "caution": "Some of these results are doubtful; see the notes after them.", "values": {"refractive_index_at_long_wavelengths": 2.32, "electronic_permittivity": 5.36, "refractive_index_at_589_nm": 2.53, "refractive_index_at_589_nm_by_polarisation": {"across c": 2.53, "along c": 2.52}, "birefringence_at_long_wavelengths": 0.032, "birefringence_at_589_nm": 0.008, "abbe_number": null, "onset_of_direct_absorption_at_1_per_μm_eV": 2.7, "onset_above_band_gap_eV": 0.17, "onset_of_direct_absorption_at_10_per_μm_eV": 2.92, "direct_absorption_at_589_nm_per_μm": 0, "efficiency_of_an_ideal_solar_cell_0.5_μm_thick_by_direct_absorption_percent": 8.3}, "structure": {"cell": {"a": 4.696, "c": 46.14}, "sites": [["Tl", "6c", 0, 0, 0.1943], ["Ba", "6c", 0, 0, 0.3977], ["Se", "6c", 0, 0, 0.1048], ["Br", "6c", 0, 0, 0.3044]], "relaxed_in": "r²SCAN+rVV10", "starting_structure": "a calculated one from the Alexandria database"}, "ground_state": {"method": "r²SCAN+rVV10", "program": "dft", "energy_above_hull_meV_per_atom": 86, "magnetic_order": "none"}, "notes_on_the_results": {"notes": ["Every transition is moved up by 0.34 eV, which makes the least direct gap 2.64 eV, as in HSE06. The band gap in HSE06 is 2.53 eV, and without phonons nothing is absorbed between the two.", "The transition across r²SCAN+rVV10's least direct gap, at Γ, is weak: its Kane energy 2|p|²/m is 0.37 eV, as a mean over polarisations (0.00 across c and 1.1 along c). The first transition at that point whose mean Kane energy is 1 eV or more lies 0.59 eV higher.", "The polarisations' onsets lie close together: their spread, from where one reaches 1 per μm to where all do, is 0.06 eV.", "Up to 10 eV, the mean ε₂, smoothed by 0.1 eV, has peaks of 2.4 at 3.1 eV, 8.6 at 3.9 eV and 9.4 at 4.7 eV.", "The mean index rises by 0.2498 from 656 to 486 nm, for an Abbe number of 6.1, which doesn't count, since the crystal absorbs at or near those wavelengths.", "Sunlight (AM1.5G) offers 5.8 mA/cm² above the band gap of 2.53 eV, of which a film 500 nm thick on a mirror, with no reflection at its front, absorbs 4.1 by direct transitions. With only the radiative loss of a perfect absorber with that gap, a film's efficiency would be 8.3%.", "Spin–orbit coupling, which is left out, narrows the least direct gap by 0.24 eV, and may move the onsets by as much."]}, "run_times": {"this_property": ["HSE06 single point with band energies (8 atoms, 49 k-points, bands at 4 k-points): 37 s on 16 vCPUs (Intel Xeon).", "r²SCAN+rVV10 single point with independent-particle optics (8 atoms, 100 k-points, 107 bands, k·p interpolation between the k-points): 64 s on 4 vCPUs (Intel Xeon).", "r²SCAN+rVV10 single point with independent-particle optics (8 atoms, 100 k-points, 1 k-point for the optics, 28 empty bands): 40 s on 4 vCPUs (Intel Xeon).", "Together these used 17 vCPU-minutes."]}}